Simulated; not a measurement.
{"formula": "Li3CrNp2Se6", "space_group": "C2/m", "property": "relaxed structure and formation energy", "method": {"name": "r²SCAN", "program": "dft", "known_error": "On compounds of Pa to Cm in our tests, with or without rVV10, it missed over 50 measured formation enthalpies by 0.07 to 0.08 eV per atom and 147 volumes by 2.2% on average."}, "notes": ["A learned potential took the relaxation's first steps, and DFT finished it. No distortion of lower symmetry was looked for, except any that an order of spins or orbitals brings, so the crystal may be unstable against one.", "The values with spin–orbit coupling rest on a further run, with no atom moved and the spins started along c. All the others leave it out. With Pa to Cm we haven't tested the coupling's effect on the formation energy against measurement, and it can differ much between functionals and between programs.", "The hull is built from a list of measured and predicted phases of these elements, in the same method. Most of those were relaxed by a learned potential and then loosely by DFT, which in a few left the potential's cell as it was.", "In our tests the cohesive energies of 22 transition metals missed by 0.4 eV per atom on average, and a compound carries its elements' errors in proportion.", "In our tests the cohesive energies of Th to Cm missed by up to 1 eV per atom.", "A label such as Li1 counts that element's sites, in the structure's order.", "The formation energy is relative to bcc Li, antiferromagnetic bcc Cr, α-Np and trigonal Se.", "Our list of phases has no other structure of this formula, so none was compared.", "A partly filled 5f shell has several states in r²SCAN, and a calculation can end in one that is up to 0.1 eV per atom above the lowest, with another gap and another ranking of the magnetic orders.", "The moments on neptunium are the spins alone, without the orbital moment, which opposes the spin and is usually as large or larger. The real moments on neptunium, and their order, may be quite different, or they may vanish.", "Neptunium has no stable isotope, so this crystal is radioactive.", "With spin–orbit coupling a gap in r²SCAN is usually too narrow, so it needn't be nearer the real one than the gap without.", "r²SCAN can choose the wrong magnetic order, or give one to a crystal that really has none."], "caution": "Some of these results are doubtful; see the notes after them.", "values": {"formation_energy_eV_per_atom": -1.498, "energy_above_hull_meV_per_atom": 51, "cohesive_energy_eV_per_atom": 4.17, "band_gap_eV": 0.2, "gap_is_direct": false, "least_direct_gap_eV": 0.35, "density_g_per_cm3": 6.19, "volume_Å3_per_atom": 22.83, "magnetic_order": "ferromagnetic", "kind_of_order_is_decided_in_this_method": false, "net_moment_μB_per_formula_unit": 11.0, "formation_energy_with_spin_orbit_eV_per_atom": -1.466, "band_gap_with_spin_orbit_eV": 0.0, "dimensions_of_bonding": 3, "is_polar": false, "nearest_neighbours_Å": {"Cr–Se": 2.62, "Li–Se": 2.65, "Np–Se": 2.9}, "neighbours": {"Li1": "6 Se (4 at 2.76 and 2 at 3.03 Å) [LiSe₆ octahedron, angles 83 to 97°]", "Li2": "6 Se (2 at 2.65, 2 at 2.74 and 2 at 3.21 Å) [LiSe₆ octahedron, uneven bonds, angles 81 to 96°]", "Cr": "6 Se (2 at 2.62 and 4 at 2.66 Å) [CrSe₆ octahedron, angles 86 to 94°]", "Np": "6 Se (2 at 2.90, 2 at 2.92 and 2 at 2.93 Å) [NpSe₆ octahedron, angles 80 to 94°]", "Se1": "1 Cr at 2.62 Å, 3 Li (2 at 2.65 and 1 at 3.03 Å) and 2 Np at 2.93 Å", "Se2": "1 Cr at 2.66 Å, 3 Li (1 at 2.74, 1 at 2.76 and 1 at 3.21 Å) and 2 Np at 2.90 and 2.92 Å"}, "shortest_distances_of_other_pairs_Å": {"Li–Li": 3.54, "Li–Cr": 3.84, "Cr–Np": 3.97, "Li–Np": 3.99, "Np–Np": 4.0}, "lowest_mixture_of_other_formulas": [{"formula": "Np2Se3", "space_group": "Pnma", "share_of_atoms": 0.417, "formation_energy_eV_per_atom": -1.964, "structure_is_by_analogy": true}, {"formula": "LiCrSe2", "space_group": "P-3m1", "share_of_atoms": 0.333, "formation_energy_eV_per_atom": -1.118, "structure_is_by_analogy": true}, {"formula": "Li2Se", "space_group": "Fm-3m", "share_of_atoms": 0.25, "formation_energy_eV_per_atom": -1.429, "structure_is_from": "the Materials Project"}], "energy_above_that_mixture_meV_per_atom": 51}, "structure": {"cell": {"a": 7.038, "b": 12.084, "c": 6.82, "beta": 109.13}, "sites": [["Li", "2a", 0, 0, 0], ["Li", "4g", 0, 0.3534, 0], ["Cr", "2d", 0, 0.5, 0.5], ["Np", "4h", 0, 0.1717, 0.5], ["Se", "4i", 0.2735, 0, 0.737], ["Se", "8j", 0.2345, 0.3492, 0.7497]], "relaxed_in": "r²SCAN", "before_relaxation": {"source": "a calculated one from the Alexandria database", "left_out_as_compressed": true, "compared_with": "the relaxed cell, which is over 3% larger"}}, "notes_on_the_results": {"notes": ["Opposed spins lay about as low or lower in the rougher runs, and that order may not have been relaxed in the structure by which parallel spins then gained, so the kind of order isn't decided.", "Through its 6 Se, each Li shares edges with 6 Li, 2 Cr and 4 Np, and corners with 2 Cr and 4 Np. Through its 6 Se, Cr shares edges with 6 Li and 6 Np, and corners with 6 Li. Through its 6 Se, Np shares edges with 6 Li, 3 Cr and 3 Np, and corners with 6 Li.", "The gap depends on the magnetic order: on the k-points of the final runs in r²SCAN, an order with opposed spins at +10.3 meV per Cr or Np atom has a gap about 0.3 eV wider than the given order's.", "The band gap is indirect, from Γ to a point near k = (0.72, 0.01, −0.29). Both edges of the gap belong to the majority spin. The least direct gap within one spin lies at a point near k = (0.26, 0, −0.24). r²SCAN puts the filled 5f levels of neptunium too high and the empty ones too low, so the real gap may be much wider than r²SCAN's. Here k is in the reciprocal axes of the conventional cell.", "With spin–orbit coupling any gap is at most 0.02 eV."]}, "run_times": {"relaxation_and_ground_state": ["The learned potential PET-OMat, first guess at the structure, which DFT may not use (12 atoms): 9 s on 4 vCPUs (AMD EPYC).", "r²SCAN single point (12 atoms, 36 k-points, spin-polarised): 74 s on 4 vCPUs (Intel Xeon).", "r²SCAN single point, 21 runs (spin-polarised): from 23 s to 16 min (both of those: 24 atoms, 96 k-points, light settings) on 16 vCPUs, summing to 69 min.", "r²SCAN single point, 2 runs (24 atoms, spin-polarised): 15 min (96 k-points, light settings) and 26 min (90 k-points) on 32 vCPUs (Intel Xeon).", "r²SCAN relaxation, 3 runs (spin-polarised): from 4.9 min (12 atoms, 135 k-points, 7 steps) to 22 min (24 atoms, 90 k-points, 4 steps) on 16 vCPUs (Intel Xeon), summing to 34 min.", "r²SCAN relaxation (24 atoms, 40 k-points, spin-polarised, 6 steps): 15 min on 32 vCPUs (Intel Xeon).", "r²SCAN relaxation, with its SCF unconverged (24 atoms, 40 k-points, spin-polarised): 83 s on 16 vCPUs (AMD EPYC).", "r²SCAN single point, with its SCF unconverged (24 atoms, 90 k-points, spin-polarised): 5.2 min on 16 vCPUs (AMD EPYC).", "r²SCAN single point with band energies, 4 runs (12 atoms, spin-polarised): from 3.1 min (48 k-points, bands at 17 k-points) to 11 min (180 k-points, bands at 81 k-points) on 16 vCPUs, summing to 29 min.", "r²SCAN+SOC single point with band energies (12 atoms, 48 k-points, bands at 17 k-points): 29 min on 16 vCPUs (Intel Xeon).", "Together these used 75 vCPU-hours."]}}